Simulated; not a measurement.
{"material": "amorphous SiO₂/largely crystalline HfO₂ with an oxide layer of 75% Mg and 25% Ba", "family": "dipole layers between amorphous silica and largely crystalline hafnia", "design": {"dopant": "Mg", "codopant": "Ba", "share": 25}, "added_cations_1e14_per_cm2": {"Ba": 1.81, "Mg": 5.44}, "method": "Learned potentials made this structure. NEP89 quenched the two films, and PET-MAD relaxed them, and then, with every mass set to 25 u, melted the middle of the stack at 5000 K, held it at 3200 K for 4.5 ps, cooled it to 1400 K in 9 ps and then to 100 K, and relaxed it. r²SCAN at 500 eV (PAW, Γ point, dipole correction) then relaxed it for up to 12 steps, towards 0.12 eV/Å. Atoms tagged 0 stayed where the potentials put them, and those tagged 2 moved as one body. The undoped stacks' and crystalline oxides' values were calculated beforehand in the DFT code, with the same PAW files. A threshold shift is the vacuum step of a blank, which is the same stack with a layer of HfO₂, less this stack's.", "check_against_measurements": "This method missed its check: for six elements, differences between mean shifts were 0.32 V off, where 0.25 was allowed and predicting no change gives 0.44. That supports a large change's direction, and not its size. The other quantities are unchecked. No measured shift was compared for Ba.", "limits": "There is no silicon channel, gate metal or fixed charge, and the layer was put at the interface by hand. The potentials have no explicit long-range electrostatics. PET-MAD's energies favour large dipoles more than r²SCAN's do, so it probably exaggerates differences between layers. The slab's free faces can set its gap. The melt's height is fixed by an assumed volume for each oxide, which the added thickness mostly repeats.", "note": "This is one small glass. Its step scatters from glass to glass by 0.6 to 1.2 V, depending on the layer, so only the mean of many is a prediction. A state's shares are as the DFT code divides it among the atoms, and another division would give other shares.", "zero_of_the_shifts": "The blank only adds HfO₂ to HfO₂, which should shift nothing, yet its vacuum step lies 0.26 ± 0.05 V from that of the stack with no layer, for an unknown cause. So the zero of these shifts is unsure by about that much, and those from the blank were mostly more negative than the measured ones.", "threshold_shift_of_all_cells_V": {"mean": -0.705, "standard_error": 0.079, "cells": 128, "mean_from_the_stack_with_no_layer": -0.441}, "r2SCAN": {"vacuum_step_hafnia_less_silica_eV": -0.708, "slab_gap_eV": 4.139, "highest_filled_state_shares": {"O": 0.95, "Si": 0.04, "Hf": 0.0, "Mg": 0.0, "Ba": 0.01}, "lowest_empty_state_shares": {"O": 0.57, "Si": 0.13, "Hf": 0.18, "Mg": 0.08, "Ba": 0.04}, "threshold_shift_V": -0.559, "largest_force_left_eV_per_angstrom": 0.117, "dopants": {"Ba": {"effective_coordination_number": 5.15, "oxygen_bond_angstrom": 2.63, "share_of_its_oxygens_on_Si": 0.58, "share_of_its_oxygens_on_Hf": 0.5}, "Mg": {"effective_coordination_number": 4.51, "oxygen_bond_angstrom": 2.051, "share_of_its_oxygens_on_Si": 0.64, "share_of_its_oxygens_on_Hf": 0.56}}, "Si_O_Si_bridges": 40, "oxygens_on_one_Si": 16, "O_O_bonds": 0}, "structure_from_the_learned_potentials": {"cell_angstrom": [10.5, 10.5, 29.0], "elements": "O O Si O O O O O O Si Si O Si Si Si O O O Si O O O Si O O O Si Si O O Si O O O Si O Si O O Si O O O O O Si O Si O Si Si O O Si Si Si O O O O O Si O O O O Si Si O O O O Hf O O Hf Hf O O Hf O O O Hf O O O O O O O O O Hf O O O Hf Hf O O Hf O Hf O O Hf O Hf O Hf O O O Hf O Hf Hf O O O O O Hf Hf O Hf Hf Hf Hf O O O O O O Hf O O O O Hf O O O Mg O Ba O Mg Mg Mg O O O Mg Ba O O Mg", "tags": "0111101110000010111110111110000101101110001000100110001101101110110101012112212111112221121122221122211112222121211112222211211211111122112222221111111111111111", "positions_angstrom": [[4.499, 5.243, 8.312], [10.244, 2.155, 13.522], [7.012, 5.994, 11.464], [6.832, 8.713, 13.716], [0.882, 9.766, 13.27], [5.368, 9.921, 8.141], [4.629, 7.282, 10.098], [8.171, 8.202, 16.51], [0.284, 5.949, 10.432], [0.792, 3.009, 8.962], [7.914, 2.068, 6.688], [8.447, 5.785, 8.821], [2.76, 0.124, 5.947], [0.438, 2.083, 6.177], [9.407, 5.157, 10.024], [2.792, 8.955, 5.534], [9.401, 8.516, 14.478], [8.46, 5.25, 11.34], [1.165, 6.422, 11.704], [8.946, 9.324, 12.108], [0.179, 7.351, 12.625], [0.823, 3.657, 5.793], [3.728, 8.277, 10.954], [5.967, 1.435, 10.064], [8.488, 1.557, 11.132], [6.296, 2.394, 12.426], [9.222, 2.006, 14.807], [3.788, 9.513, 8.335], [1.086, 4.467, 8.243], [6.609, 2.054, 5.683], [2.963, 7.455, 6.365], [2.264, 7.607, 11.362], [4.731, 3.863, 6.057], [9.829, 3.596, 9.74], [4.537, 5.667, 9.871], [4.02, 1.155, 5.529], [2.755, 5.288, 14.068], [1.624, 5.305, 12.789], [4.25, 8.642, 12.45], [8.201, 5.135, 7.364], [9.337, 1.757, 5.934], [6.716, 5.608, 6.795], [7.64, 1.589, 14.489], [8.079, 3.522, 7.392], [2.84, 0.066, 7.567], [6.01, 0.874, 8.557], [6.017, 5.224, 10.451], [5.057, 2.26, 6.215], [9.622, 5.495, 6.594], [6.338, 2.496, 14.064], [6.976, 1.3, 11.357], [3.342, 8.028, 7.842], [1.396, 0.926, 5.487], [5.08, 5.308, 6.782], [10.112, 8.789, 13.062], [6.7, 5.558, 14.52], [7.493, 1.018, 7.878], [3.071, 6.922, 14.334], [7.166, 7.611, 11.272], [1.676, 6.366, 6.382], [3.304, 5.035, 10.604], [7.359, 8.94, 12.192], [1.382, 2.379, 10.309], [4.261, 6.503, 5.984], [3.498, 9.559, 9.963], [8.247, 6.015, 14.87], [0.707, 5.04, 6.731], [9.04, 7.299, 15.496], [0.707, 1.94, 7.759], [9.649, 0.598, 15.495], [5.08, 1.998, 7.828], [6.584, 10.259, 11.718], [9.075, 4.632, 21.974], [6.566, 3.951, 14.745], [5.639, 9.512, 15.949], [3.823, 2.045, 23.079], [7.323, 2.046, 23.081], [9.347, 3.296, 15.766], [5.572, 5.994, 23.454], [3.734, 0.993, 19.321], [2.146, 10.268, 19.919], [5.513, 10.175, 19.733], [10.391, 6.719, 16.096], [8.896, 8.808, 18.356], [0.319, 8.768, 21.698], [9.076, 3.189, 23.503], [3.823, 8.767, 21.695], [4.188, 2.238, 17.344], [5.466, 2.253, 19.641], [3.827, 6.046, 21.496], [7.266, 4.874, 17.767], [0.507, 4.282, 17.677], [7.318, 8.766, 21.696], [9.068, 9.88, 21.981], [7.321, 6.047, 21.496], [9.069, 0.746, 23.454], [2.123, 4.636, 19.936], [0.405, 5.542, 19.305], [5.571, 9.884, 21.984], [7.328, 3.517, 21.688], [2.072, 3.187, 23.497], [0.367, 0.73, 19.32], [2.22, 1.643, 15.717], [5.613, 3.615, 18.156], [9.058, 4.684, 19.868], [0.324, 6.048, 21.494], [5.576, 4.634, 21.972], [5.572, 0.749, 23.46], [0.32, 7.291, 23.084], [8.974, 10.094, 19.925], [3.822, 7.292, 23.084], [1.945, 4.629, 15.385], [9.067, 8.435, 23.508], [5.576, 5.058, 19.76], [4.007, 0.663, 15.886], [1.822, 6.915, 18.94], [7.532, 5.996, 19.361], [0.322, 2.044, 23.078], [2.071, 5.992, 23.45], [3.826, 3.516, 21.686], [2.072, 0.745, 23.451], [0.319, 0.797, 21.494], [9.429, 6.983, 18.933], [7.364, 1.126, 19.289], [7.318, 7.291, 23.085], [5.065, 1.694, 14.592], [5.006, 8.221, 14.445], [2.071, 9.879, 21.979], [5.602, 9.016, 18.036], [3.603, 6.012, 19.319], [3.848, 10.215, 17.729], [9.262, 1.959, 19.038], [1.91, 1.982, 18.642], [0.112, 9.787, 17.946], [3.829, 0.797, 21.497], [2.071, 8.434, 23.507], [2.331, 3.304, 17.069], [7.084, 2.341, 17.688], [7.319, 0.797, 21.497], [0.324, 3.517, 21.684], [5.568, 8.438, 23.513], [2.075, 4.631, 21.972], [9.072, 5.994, 23.452], [5.574, 3.191, 23.499], [7.012, 7.881, 18.977], [0.892, 0.758, 14.547], [7.415, 10.235, 17.795], [3.675, 2.884, 11.626], [6.449, 5.819, 12.951], [7.789, 10.047, 15.614], [2.407, 8.547, 13.327], [0.03, 4.84, 15.757], [3.936, 4.338, 13.665], [4.373, 7.483, 18.205], [3.313, 9.544, 14.834], [8.807, 3.391, 17.712], [1.953, 8.232, 16.888], [5.69, 6.545, 15.296], [3.741, 4.655, 17.781], [10.155, 2.3, 11.497]]}, "structure_after_r2SCAN": {"cell_angstrom": [10.5, 10.5, 29.0], "elements": "O O Si O O O O O O Si Si O Si Si Si O O O Si O O O Si O O O Si Si O O Si O O O Si O Si O O Si O O O O O Si O Si O Si Si O O Si Si Si O O O O O Si O O O O Si Si O O O O Hf O O Hf Hf O O Hf O O O Hf O O O O O O O O O Hf O O O Hf Hf O O Hf O Hf O O Hf O Hf O Hf O O O Hf O Hf Hf O O O O O Hf Hf O Hf Hf Hf Hf O O O O O O Hf O O O O Hf O O O Mg O Ba O Mg Mg Mg O O O Mg Ba O O Mg", "tags": "0111101110000010111110111110000101101110001000100110001101101110110101012112212111112221121122221122211112222121211112222211211211111122112222221111111111111111", "positions_angstrom": [[4.499, 5.243, 8.312], [10.23, 1.89, 13.513], [6.961, 5.795, 11.454], [6.792, 8.5, 13.652], [0.861, 9.515, 13.27], [5.368, 9.921, 8.141], [4.598, 7.163, 10.12], [8.132, 7.803, 16.462], [0.239, 5.827, 10.442], [0.792, 3.009, 8.962], [7.914, 2.068, 6.688], [8.447, 5.785, 8.821], [2.76, 0.124, 5.947], [0.438, 2.083, 6.177], [9.363, 5.066, 10.013], [2.792, 8.955, 5.534], [9.349, 8.249, 14.457], [8.411, 5.06, 11.326], [1.182, 6.202, 11.698], [8.954, 9.054, 12.072], [0.228, 7.094, 12.7], [0.823, 3.657, 5.793], [3.672, 8.16, 10.938], [5.954, 1.358, 10.078], [8.477, 1.437, 11.13], [6.246, 2.147, 12.443], [9.188, 1.721, 14.782], [3.788, 9.513, 8.335], [1.086, 4.467, 8.243], [6.609, 2.054, 5.683], [2.963, 7.455, 6.365], [2.227, 7.433, 11.323], [4.731, 3.863, 6.057], [9.795, 3.521, 9.676], [4.5, 5.554, 9.879], [4.02, 1.155, 5.529], [2.74, 4.976, 14.042], [1.622, 5.033, 12.742], [4.186, 8.483, 12.442], [8.201, 5.135, 7.364], [9.337, 1.757, 5.934], [6.716, 5.608, 6.795], [7.617, 1.312, 14.449], [8.079, 3.522, 7.392], [2.84, 0.066, 7.567], [6.01, 0.874, 8.557], [5.969, 5.053, 10.426], [5.057, 2.26, 6.215], [9.622, 5.495, 6.594], [6.297, 2.208, 14.076], [6.974, 1.127, 11.35], [3.342, 8.028, 7.842], [1.396, 0.926, 5.487], [5.08, 5.308, 6.782], [10.099, 8.533, 13.062], [6.65, 5.28, 14.486], [7.493, 1.018, 7.878], [3.07, 6.603, 14.292], [7.129, 7.401, 11.238], [1.676, 6.366, 6.382], [3.262, 4.886, 10.57], [7.352, 8.73, 12.147], [1.36, 2.346, 10.302], [4.261, 6.503, 5.984], [3.474, 9.472, 9.965], [8.217, 5.714, 14.749], [0.707, 5.04, 6.731], [9.024, 6.964, 15.414], [0.707, 1.94, 7.759], [9.614, 0.32, 15.485], [5.08, 1.998, 7.828], [6.622, 10.056, 11.615], [9.071, 4.095, 21.941], [6.515, 3.678, 14.722], [5.626, 9.174, 15.915], [3.82, 1.508, 23.047], [7.32, 1.509, 23.049], [9.291, 2.997, 15.752], [5.569, 5.458, 23.422], [3.725, 0.496, 19.307], [2.145, 9.761, 19.879], [5.494, 9.652, 19.708], [10.379, 6.378, 16.007], [8.892, 8.319, 18.314], [0.316, 8.232, 21.665], [9.072, 2.653, 23.471], [3.819, 8.231, 21.662], [4.177, 1.79, 17.366], [5.475, 1.748, 19.635], [3.824, 5.509, 21.463], [7.234, 4.425, 17.738], [0.511, 3.857, 17.643], [7.314, 8.23, 21.664], [9.064, 9.344, 21.948], [7.318, 5.511, 21.463], [9.065, 0.209, 23.421], [2.126, 4.133, 19.894], [0.403, 5.074, 19.308], [5.567, 9.348, 21.951], [7.324, 2.981, 21.655], [2.069, 2.651, 23.465], [0.369, 0.225, 19.284], [2.223, 1.297, 15.709], [5.614, 3.132, 18.161], [9.051, 4.18, 19.821], [0.32, 5.512, 21.462], [5.572, 4.097, 21.94], [5.568, 0.212, 23.428], [0.316, 6.754, 23.051], [8.982, 9.578, 19.889], [3.818, 6.755, 23.051], [1.958, 4.287, 15.354], [9.064, 7.899, 23.476], [5.574, 4.554, 19.748], [4.011, 0.286, 15.894], [1.821, 6.442, 18.954], [7.526, 5.519, 19.332], [0.318, 1.508, 23.045], [2.067, 5.456, 23.418], [3.822, 2.98, 21.653], [2.068, 0.209, 23.418], [0.316, 0.26, 21.462], [9.419, 6.495, 18.9], [7.38, 0.642, 19.278], [7.314, 6.755, 23.052], [5.053, 1.38, 14.629], [4.983, 7.934, 14.394], [2.067, 9.343, 21.946], [5.607, 8.545, 17.999], [3.601, 5.541, 19.303], [3.85, 9.762, 17.696], [9.277, 1.467, 19.028], [1.897, 1.492, 18.61], [0.102, 9.308, 17.884], [3.825, 0.26, 21.464], [2.067, 7.898, 23.474], [2.322, 2.892, 17.084], [7.107, 1.883, 17.695], [7.315, 0.261, 21.465], [0.32, 2.981, 21.651], [5.565, 7.902, 23.48], [2.071, 4.095, 21.94], [9.068, 5.458, 23.42], [5.57, 2.655, 23.466], [7.012, 7.399, 18.928], [0.865, 0.48, 14.556], [7.412, 9.783, 17.778], [3.671, 2.684, 11.55], [6.359, 5.594, 12.924], [7.788, 9.705, 15.613], [2.355, 8.249, 13.35], [0.044, 4.483, 15.75], [3.929, 4.046, 13.607], [4.364, 7.027, 18.2], [3.271, 9.202, 14.845], [8.815, 2.956, 17.732], [2.006, 7.792, 16.904], [5.676, 6.28, 15.286], [3.755, 4.214, 17.755], [10.15, 2.173, 11.493]]}, "run_times": ["melt and quench of 2 cells with the learned potential PET-MAD, 64 runs (160 atoms): 1,922 to 4,741 s each on 4 vCPUs (AMD EPYC, Intel Xeon).", "r²SCAN relaxation, 128 runs (160 atoms): 96 to 1,049 s each on 16 vCPUs (AMD EPYC, Intel Xeon).", "HSE06 single point, 4 runs (160 atoms): 416 to 700 s each on 16 vCPUs (AMD EPYC, Intel Xeon)."]}